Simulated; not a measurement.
{"formula": "Cs2Cu3ZrF12", "space_group": "R-3m", "property": "effective masses", "method": {"name": "r²SCAN without spin–orbit coupling or phonons, as the bare bands' conductivity masses, averaged over each edge's carriers at 300 K", "program": "The DFT code and BoltzTraP2 26.3.1", "known_error": "We have no test on magnets or on bands as narrow as its electrons' and holes', whose masses depend strongly on the functional, and whose real carriers often hop as small polarons."}, "notes": ["A carrier's mass is the harmonic mean over directions.", "The distance to the next band is the least at one k-point, among the states within 0.1 eV of the edge.", "The masses are averaged over magnetic domains.", "A density-of-states mass is that of one band with both spins which would hold as many carriers.", "The moments are held in their order, which a real crystal may have lost at 300 K. Another order, even of nearly the same energy, can halve or double a heavy mass.", "Values are capped at 50 mₑ. A heavier mass is only rough, and the interpolation's noise can make it far too light.", "Coordinates of k are in the reciprocal axes of the conventional cell.", "The remaining notes are on the crystal's structure and ground state.", "r²SCAN can choose the wrong magnetic order, or give one to a crystal that really has none."], "caution": "Some of these results are doubtful; see the notes after them.", "structure": {"cell": {"a": 7.138, "c": 20.57}, "sites": [["Cs", "6c", 0, 0, 0.396], ["Cu", "9d", 0.5, 0, 0.5], ["Zr", "3a", 0, 0, 0], ["F", "18h", 0.1299, 0.8701, 0.18], ["F", "18h", 0.1357, 0.8643, 0.9457]], "relaxed_in": "r²SCAN", "starting_structure": "a measured one from the Crystallography Open Database"}, "values": {"electron_mass_mₑ": 3.7, "electron_masses_by_direction_mₑ": {"in the ab plane": 2.5, "along c": "over 50"}, "electron_density_of_states_mass_mₑ": 4.1, "effective_density_of_conduction_states_at_300_K_per_cm3": 2e+20, "conduction_bottom_at": "Γ", "distance_to_the_next_conduction_band_of_its_spin_eV": 0.72, "distance_to_the_conduction_bottom_of_the_other_spin_eV": 0.48, "hole_mass_mₑ": 12, "hole_masses_by_direction_mₑ": {"in the ab plane": 15, "along c": 9.5}, "hole_density_of_states_mass_mₑ": 7.6, "effective_density_of_valence_states_at_300_K_per_cm3": 5.3e+20, "valence_top_at": "zone-boundary point k = (0, 0, 1.5)", "distance_to_the_next_valence_band_of_its_spin_eV": 0.02, "distance_to_the_valence_top_of_the_other_spin_eV": 0.04}, "ground_state": {"method": "r²SCAN", "program": "dft", "energy_above_hull_meV_per_atom": 3, "magnetic_order": "ferrimagnetic", "kind_of_order_is_decided_in_this_method": false}, "notes_on_the_results": {"notes": ["The conduction band comes within 0.02 eV of its bottom at the zone-boundary point k = (0, 0, 1.5) too.", "Electrons, whose edge lies at Γ: 2.46 mₑ in the ab plane and 4300 along c, with a harmonic mean of 3.69. Their band comes within 0.02 eV of that edge at the zone-boundary point k = (0, 0, 1.5), where the gap counts as direct. Their density-of-states mass, that of one band with both spins which would hold as many carriers as all their valleys do, is 4.05 mₑ. At the edge's own wavevector, the next band of its spin lies 1.11 eV higher. Among the states within 0.1 eV of the edge, that vertical distance falls to about 0.72 eV. The other spin's edge lies about 0.48 eV higher.", "The gap of these bands, 1.27 eV, is well under HSE06's, 4.71, but HSE06 can overstate the gaps of such compounds, so either may be the nearer.", "The remaining notes are on the crystal's structure and ground state.", "The magnetic order is undecided, since the lowest states are too close to rank with confidence.", "The gap depends on the order: in r²SCAN and on the same k-points, another state, with opposed spins and no net moment, has a gap that is 0.17 eV wider.", "A non-collinear magnetic order, of which none was calculated, is likely to be lower.", "In its magnetic order, a distortion shifts atoms by up to 0.02 Å, which is averaged out in the structure that is given.", "Without a U, the gap in r²SCAN of a compound with moments on an open d shell can be several times too narrow."]}, "run_times": {"this_property": ["r²SCAN single point with band energies, 6 runs (18 atoms, 200 k-points, spin-polarised): from 21 s (bands at 1 k-point) to 75 s (bands at 320 k-points) on 16 vCPUs (AMD EPYC), summing to 4.8 min.", "BoltzTraP2, band interpolation and Boltzmann transport (18 atoms, 7 bands, 323 irreducible k-points): 5 s on 4 vCPUs (AMD EPYC).", "Together these used 76 vCPU-minutes."]}}